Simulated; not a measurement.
{"formula": "RbSb2", "space_group": "C2/m", "property": "Seebeck coefficient against doping and temperature", "of": {"carriers": "electrons"}, "method": {"name": "Boltzmann equation at a constant relaxation time, on HSE06's bands with spin–orbit coupling, as our own script fitted them to its levels and r²SCAN's", "program": "The DFT code and BoltzTraP2 26.3.1", "known_error": "In our tests on 16 doped crystals with gaps under 1 eV in r²SCAN, it missed 66 measured coefficients by 20 μV/K in the median, and nine in ten by under 70."}, "notes": ["BoltzTraP2 interpolated the bands from 481 k-points that symmetry leaves distinct, and misses further points near the edges by about 1 meV.", "Each mass is that of one parabolic band with as many electrons and the same conductivity or Seebeck coefficient. Those are of the electrons alone, and count the undoped crystal's own among them.", "The values without an axis are for grains of all orientations side by side. In so low a symmetry the axes are the conductivity's principal ones, which are found anew at each doping and temperature.", "While one sign of carrier conducts, the coefficient depends on how the relaxation time changes with energy, and not on its length. The second set of values has scattering in proportion to the density of states, which in doped crystals missed measurements by more, nearly always falling short, and sometimes had the wrong sign.", "Doping only moves the Fermi level in the static crystal's bands, which is crude at 10²¹ per cm³. Phonon drag and polarons are left out, and whether the crystal can be so doped or so heated isn't calculated.", "The remaining notes are on the crystal's structure and ground state.", "Without spin–orbit coupling, a narrow gap in r²SCAN+rVV10 of a compound of Sb, Te, Hg or Tl can be too wide as well as too narrow."], "caution": "Some of these results are doubtful; see the notes after them.", "structure": {"cell": {"a": 13.911, "b": 4.166, "c": 8.592, "beta": 105.25}, "sites": [["Rb", "4i", 0.1637, 0, 0.1993], ["Sb", "4i", 0.0968, 0, 0.6093], ["Sb", "4i", 0.4331, 0, 0.1847]], "relaxed_in": "r²SCAN+rVV10", "starting_structure": "a calculated one from the Materials Project"}, "values": {"net_doping_per_cm3": [1e+18, 1e+19, 1e+20, 1e+21], "seebeck_coefficient_microvolt_per_K": {"300 K": [-444, -266, -134, -48], "600 K": [-599, -404, -225, -91], "900 K": [-506, -474, -286, -124]}, "seebeck_coefficient_with_scattering_by_density_of_states_microvolt_per_K": {"300 K": [-299, -120, -47, 4], "600 K": [-452, -259, -108, -20], "900 K": [-334, -344, -170, -51]}, "seebeck_coefficient_by_axis_microvolt_per_K": {"best conducting": {"300 K": [-441, -264, -134, -54], "600 K": [-602, -407, -230, -101], "900 K": [-606, -484, -295, -135]}, "second": {"300 K": [-434, -259, -133, -37], "600 K": [-589, -394, -216, -73], "900 K": [-347, -455, -269, -102]}, "third": {"300 K": [-480, -295, -138, -37], "600 K": [-602, -405, -219, -71], "900 K": [-395, -458, -270, -100]}}, "conductivity_over_relaxation_time_1e18_per_ohm_m_s": {"300 K": [0.086, 0.8, 6.3, 49], "600 K": [0.062, 0.62, 5.7, 44], "900 K": [0.07, 0.51, 4.9, 39]}, "conductivity_over_relaxation_time_by_axis_1e18_per_ohm_m_s": {"best conducting": {"300 K": [0.16, 1.5, 11, 94], "600 K": [0.11, 1.1, 11, 87], "900 K": [0.12, 0.97, 9.4, 79]}, "second": {"300 K": [0.069, 0.63, 4.9, 34], "600 K": [0.047, 0.46, 4.3, 29], "900 K": [0.056, 0.36, 3.4, 25]}, "third": {"300 K": [0.03, 0.3, 2.7, 18], "600 K": [0.026, 0.26, 2.4, 16], "900 K": [0.031, 0.21, 2.0, 14]}}, "undoped_seebeck_coefficient_microvolt_per_K": {"600 K": -226, "900 K": -160}, "undoped_seebeck_coefficient_with_scattering_by_density_of_states_microvolt_per_K": {"600 K": -129, "900 K": 23}, "undoped_seebeck_coefficient_by_axis_microvolt_per_K": {"best conducting": {"600 K": -621, "900 K": -454}, "second": {"600 K": 129, "900 K": 129}, "third": {"600 K": 41, "900 K": 26}}, "undoped_conductivity_over_relaxation_time_1e18_per_ohm_m_s": {"600 K": 0.0015, "900 K": 0.044}, "undoped_conductivity_over_relaxation_time_by_axis_1e18_per_ohm_m_s": {"best conducting": {"600 K": 0.0021, "900 K": 0.061}, "second": {"600 K": 0.0017, "900 K": 0.047}, "third": {"600 K": 0.00084, "900 K": 0.024}}, "undoped_carriers_of_each_sign_per_cm3": {"600 K": 1.5e+16, "900 K": 5e+17}, "fermi_level_above_the_conduction_band_bottom_eV": {"300 K": [-0.05, 0.01, 0.1, 0.28], "600 K": [-0.2, -0.08, 0.05, 0.26], "900 K": [-0.36, -0.2, -0.01, 0.23]}, "conductivity_mass_in_electron_masses": {"300 K": [0.33, 0.35, 0.44, 0.58], "600 K": [0.45, 0.46, 0.49, 0.64], "900 K": [0.55, 0.55, 0.57, 0.72]}, "seebeck_mass_in_electron_masses": {"300 K": [0.68, 0.78, 1.1, 1.6], "600 K": [1.1, 1.2, 1.3, 1.6], "900 K": [1.4, 1.4, 1.4, 1.6]}, "highest_power_factor_over_relaxation_time_1e10_W_per_m_K2_s": {"300 K": 13, "600 K": 39, "900 K": 63}, "doping_at_that_power_factor_per_cm3": {"300 K": 3e+20, "600 K": 5e+20, "900 K": 7e+20}, "seebeck_coefficient_at_that_power_factor_microvolt_per_K": {"300 K": -81, "600 K": -123, "900 K": -150}, "with_a_coefficient_of_at_least_100_microvolt_per_K": {"highest_power_factor_over_relaxation_time_1e10_W_per_m_K2_s": {"300 K": 12}, "doping_at_that_power_factor_per_cm3": {"300 K": 2e+20}, "seebeck_coefficient_at_that_power_factor_microvolt_per_K": {"300 K": -101}}, "gap_of_these_bands_eV": 0.83}, "ground_state": {"method": "r²SCAN+rVV10", "program": "dft", "energy_above_hull_meV_per_atom": 0, "magnetic_order": "none"}, "notes_on_the_results": {"notes": ["The bands are r²SCAN's, corrected by a fit to HSE06's own levels at 45 k-points. Near the edges the fit misses a point that is left out of it by about 2 meV, on average.", "The bands have a gap of 0.83 eV, against a gap of 0.60 eV in r²SCAN with spin–orbit coupling.", "Within 0.3 eV of their bottom, the conduction bands have minima at the zone-boundary point k = (0, 0, 0.5) (one valley) and at a point near k = (0, 0.33, 0) (2 valleys, 0.05 eV higher). Here k is in the reciprocal axes of the conventional cell. Valleys with a barrier of under 15 meV between them count as one.", "The undoped crystal's own electrons and holes change the coefficient by 10 μV/K or more up to 10¹⁸ per cm³ at 900 K, and the second set's often at heavier doping and lower temperature too. Those values hang on the gap, and on giving electrons and holes the same relaxation time.", "The undoped values hang on the gap, and the coefficient above all on the assumption that electrons and holes have the same relaxation time. At 900 K the two sets disagree even in its sign, so the bands alone don't settle it. At 600 K they hold only for a perfect crystal, since a real one's defects can outnumber so few carriers. At 300 K the gap is too wide for the sums to give them.", "The highest power factor is sought among the dopings of 10¹⁷ to 10²¹ per cm³ that give the coefficient the carriers' own sign, and leave the Fermi level within 0.5 eV of the gap. At 300 K its coefficient is under 100 μV/K in size, so the carriers' own conduction of heat would leave a poor thermoelectric."]}, "run_times": {"this_property": ["r²SCAN single point, 2 runs (6 atoms): 6 s (36 k-points) and 29 s (200 k-points) on 4 vCPUs.", "r²SCAN single point with band energies (6 atoms, 120 k-points, bands at 168 k-points): 10 s on 16 vCPUs (AMD EPYC).", "r²SCAN single point with band energies (6 atoms, 120 k-points, bands at 35 k-points): 13 s on 4 vCPUs (AMD EPYC).", "r²SCAN+SOC single point with band energies, 7 runs (6 atoms, 96 k-points): from 10 s (bands at 42 k-points) to 25 s (bands at 122 k-points) on 16 vCPUs (AMD EPYC), summing to 2.1 min.", "Gaussian-process model of a hybrid's correction to the bands, 3 runs: 1 s each on 4 vCPUs (Intel Xeon), summing to 3 s.", "HSE06+SOC single point with band energies, 2 runs (6 atoms, 25 k-points, light settings): 54 s (bands at 20 k-points) and 86 s (bands at 16 k-points) on 16 vCPUs (AMD EPYC).", "BoltzTraP2, band interpolation and Boltzmann transport (6 atoms, 5 bands, 481 irreducible k-points): 5 s on 4 vCPUs (Intel Xeon).", "BoltzTraP2, band interpolation and search for valleys (6 atoms, 5 bands, 481 irreducible k-points): 4 s on 4 vCPUs (Intel Xeon).", "Together these used 77 vCPU-minutes."]}}